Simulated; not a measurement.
{"formula": "AgVO3", "space_group": "P2_1/m", "property": "effective masses", "method": {"name": "r²SCAN without spin–orbit coupling or phonons, as the bare bands' conductivity masses, averaged over each edge's carriers at 300 K", "program": "The DFT code and BoltzTraP2 26.3.1"}, "notes": ["A carrier's mass is the harmonic mean over directions.", "The distance to the next band is the least at one k-point, among the states within 0.1 eV of the edge.", "Coordinates of k are in the reciprocal axes of the conventional cell.", "The remaining notes are on the crystal's structure and ground state.", "r²SCAN puts Cu's and Ag's filled d levels too high, so such a compound's gap is typically 0.8 to 1.5 eV too narrow, and can close."], "caution": "Some of these results are doubtful; see the notes after them.", "structure": {"cell": {"a": 5.648, "b": 3.612, "c": 7.625, "beta": 107.59}, "sites": [["Ag", "2e", 0.1247, 0.25, 0.3479], ["V", "2e", 0.4479, 0.25, 0.8265], ["O", "2e", 0.1611, 0.25, 0.6776], ["O", "2e", 0.5315, 0.25, 0.0999], ["O", "2e", 0.6558, 0.25, 0.7124]], "relaxed_in": "r²SCAN", "starting_structure": "a calculated one from the Open Quantum Materials Database"}, "values": {"electron_mass_mₑ": 3.3, "electron_masses_by_direction_mₑ": {"along b": 2.5, "at 9° from the normal to the bc plane": 3.0, "at 9° from c": 5.2}, "electron_density_of_states_mass_mₑ": 5.0, "effective_density_of_conduction_states_at_300_K_per_cm3": 2.8e+20, "conduction_bottom_at": "near k = (0, 0.44, 0)", "distance_to_the_next_conduction_band_eV": 0.0, "hole_mass_mₑ": 2.4, "hole_masses_by_direction_mₑ": {"along a": 1.4, "along b": 2.0, "normal to the ab plane": 47}, "hole_density_of_states_mass_mₑ": 5.6, "effective_density_of_valence_states_at_300_K_per_cm3": 3.3e+20, "valence_top_at": "zone-boundary point k = (0.5, 0, −0.5)", "distance_to_the_next_valence_band_eV": 0.0}, "ground_state": {"method": "r²SCAN", "program": "dft", "energy_above_hull_meV_per_atom": 7, "magnetic_order": "none"}, "notes_on_the_results": {"notes": ["The remaining notes are on the crystal's structure and ground state.", "The crystal lies 7 meV per atom above another structure of this formula, one from the Materials Project in space group Cm."], "on_the_method": {"known_error": "We have no test on bands as narrow as its electrons', whose masses depend strongly on the functional, and whose real carriers often hop as small polarons, while in our tests the holes' masses of nine semiconductors were 13% off HSE06's."}}, "run_times": {"this_property": ["r²SCAN single point with band energies, 2 runs (10 atoms, 72 k-points): 7 s (bands at 2 k-points) and 14 s (bands at 105 k-points) on 4 vCPUs (AMD EPYC).", "r²SCAN single point with band energies, 4 runs (10 atoms, 72 k-points): from 7 s (bands at 302 k-points) to 10 s (bands at 320 k-points) on 16 vCPUs (AMD EPYC), summing to 33 s.", "BoltzTraP2, band interpolation and Boltzmann transport (10 atoms, 5 bands, 628 irreducible k-points): 9 s on 4 vCPUs (AMD EPYC).", "Together these used 11 vCPU-minutes."]}}